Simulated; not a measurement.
{"formula": "PaPuMoO6", "space_group": "P-31c", "property": "electric field gradients and quadrupole couplings", "method": {"name": "r²SCAN+U (U = 1 eV on Pu and 2.7 eV on Mo)", "program": "dft", "known_error": "In our tests on 74 crystals, none a known magnet or with a U, 83 quadrupole couplings lay typically 10% from the measured ones, but small ones can be far off, and in four salts with nearly degenerate d orbitals Fe's Mössbauer splittings were mostly 1.6 to 3 times too large."}, "notes": ["The gradients are for atoms at rest. Vzz is the tensor's principal value of largest size. A coupling is the size of eQVzz/h, for the isotope's tabulated quadrupole moment Q (Stone, IAEA, INDC(NDS)-0833, 2021).", "Spin–orbit coupling is left out, which can move the gradients at and beside Pa and Pu. In our tests it moved some heavy elements' by next to nothing, and Bi's in Bi₂Se₃ by over half.", "The gradients are those of the magnetic state, whose order, uneven filling of the orbitals or slight distortion can give a site a gradient or an asymmetry that the structure's symmetry forbids. Where it makes a site's atoms differ, the largest is given. An NQR line leaves out the hyperfine field of that order, which would split it.", "The remaining notes are on the crystal's structure and ground state.", "Few compounds of Pa have been made, so a missing competing phase is likelier than usual.", "The gap in r²SCAN+U may be too narrow, but a U on Mo or W can also open a gap in a crystal that is really a metal.", "r²SCAN+U can choose the wrong magnetic order, or give one to a crystal that really has none."], "caution": "The crystal's structure or ground state is in some doubt; see the notes after the results.", "values": {"sites": {"Pa": {"Vzz_1e21_V_per_m2": null}, "Pu": {"Vzz_1e21_V_per_m2": null}, "Mo": {"Vzz_1e21_V_per_m2": 0.42, "asymmetry": 0.0, "isotope": "95Mo", "quadrupole_coupling_size_MHz": 0.225, "highest_NQR_line_MHz": 0.067}, "O": {"Vzz_1e21_V_per_m2": 3.59, "asymmetry": 0.64, "Vzz_axis": "at 13° to its shortest bond (to Mo)", "isotope": "17O", "quadrupole_coupling_size_MHz": 2.22, "highest_NQR_line_MHz": 0.623}}}, "structure": {"cell": {"a": 5.537, "c": 9.738}, "sites": [["Pa", "2c", "1/3", "2/3", 0.25], ["Pu", "2b", 0, 0, 0], ["Mo", "2d", "2/3", "1/3", 0.25], ["O", "12i", 0.0091, 0.3419, 0.6343]], "relaxed_in": "r²SCAN+U (U = 1 eV on Pu and 2.7 eV on Mo)", "starting_structure": "a calculated one from the Alexandria database"}, "ground_state": {"method": "r²SCAN+U", "program": "dft", "energy_above_hull_meV_per_atom": 144, "magnetic_order": "ferromagnetic"}, "notes_on_the_results": {"notes": ["In 10²¹ V/m², Vzz comes out as +39.6 (asymmetry 0.00) at Pa and −15.0 (asymmetry 0.00) at Pu. That isn't given as a value, since the f shell may be partly filled, and this calculation can't be relied on for which of its orbitals are filled.", "By Löwdin's projections, O's p orbital along the axis of Vzz holds 1.57 electrons, and the two across it 1.64 each on average. These counts move charge from anions to cations, so they compare only between sites with like neighbours, and to about 0.03 electron. In our tests an imbalance of under 0.2 electron followed the gradient poorly.", "The remaining notes are on the crystal's structure and ground state.", "The ground state's moments on plutonium are the spins alone, without the orbital moments that spin–orbit coupling brings. The real moments on plutonium, and their order, may be quite different, or they may vanish.", "The electrons with a U may settle in several states, and this is the lowest that a search found in this cell."]}, "run_times": {"this_property": ["r²SCAN+U single point with electric field gradients (18 atoms, 192 k-points, spin-polarised): 45 s on 16 vCPUs (Intel Xeon).", "r²SCAN+U single point (18 atoms, 192 k-points, spin-polarised): 31 s on 16 vCPUs (AMD EPYC).", "Together these used 20 vCPU-minutes."]}}